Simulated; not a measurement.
{"formula": "Sr2MgUO6", "space_group": "P2_1/c", "property": "point defect", "of": {"defect": "Nb on U's site"}, "method": {"name": "r²SCAN supercell at one k-point, searched from several starting structures in PBEsol, relaxed in VASP, given its energies by single points in our DFT code, corrected for its size, and set against HSE06's band edges", "program": "VASP 6.6.1 for the supercells' structures, with our DFT code for their energies, our DFT code for the band edges and the permittivity, and pydefect 0.10.1 for the correction", "known_error": "Twenty-four acceptors' levels were 0.26 eV from measured ones on average, and mostly too deep, and localised holes were up to 0.8 eV too deep; formation energies were 0.5 eV off for Schottky and Frenkel pairs, nearly all in halides, and a like calculation of neutral oxygen vacancies was 0.8 eV off. All those tests but the oxygen vacancies' had VASP's energies for the supercells, and not our DFT code's. The cells weren't relaxed again in our DFT code, which would usually change the energies only slightly. A capture's relaxation and emission peak are more sensitive to that."}, "notes": ["Charges from +1 to −1 were calculated, in a supercell of 80 atoms whose images lie 11.6 Å apart. There, at one mean-value k-point, away from Γ, VASP relaxed ten defect structures with PBEsol, and then, with r²SCAN, the best at each charge that the defect held. A relaxation stops, often at its first step in the second functional, once it is predicted to gain under 4 meV more in the first or 8 meV in the second, and that gain is counted. One that runs out of steps may have up to 50 meV left. The size correction (after Kumagai and Oba) uses a static permittivity of 13.3 to 14.7 by axis.", "The remaining notes are on the crystal's structure and ground state.", "Where empty 5f levels set the gap, that in r²SCAN can be far narrower than a hybrid functional's, and we haven't tested it against measurement.", "With spin–orbit coupling a gap in r²SCAN is usually too narrow, so it needn't be nearer the real one than the gap without."], "caution": "Some of these results are doubtful; see the notes after them.", "values": {"host_band_gap_eV": 4.04, "stable_charges": [1, 0, -1], "transition_levels": [{"charges": "+1/0", "above_valence_band_eV": null, "below_conduction_band_eV": null}, {"charges": "0/-1", "above_valence_band_eV": 1.03, "below_conduction_band_eV": 3.0, "kind": "hole localised at the defect"}], "formation_energy_with_fermi_level_at_valence_band_top_eV": {"+1": null, "0": 1.38, "-1": 2.41}, "formation_energy_with_fermi_level_in_mid_gap_eV": 0.4, "growth_for_these_energies": {"favours_the_defect": "most", "chemical_potentials_from_elements_at_0_K_eV": {"Nb": -9.02, "U": -11.38}, "in_equilibrium_with": ["the phases into which the crystal would decompose, in its place", "O₂ gas at 1000 K and 1 bar", "solid MgO from the Materials Project", "solid Sr₂UO₅ from the Materials Project", "solid Sr₃UO₆ from the Materials Project", "solid Sr₃MgNb₂O₉ from our own calculations"]}, "unpaired_electrons": {"+1": null, "0": 1, "-1": 0}, "capture_of_a_carrier": {"charge_before": 0, "captures": "electron", "zero_phonon_line_eV": 3.0, "relaxation_energy_eV": 1.09, "mean_phonon_energy_meV": 50, "huang_rhys_factor": 21.9, "classical_barrier_to_nonradiative_capture_eV": 0.84, "emission_peak_if_radiative_eV": 1.91, "emission_width_at_300_K_eV": 0.64}}, "structure": {"cell": {"a": 5.789, "b": 5.823, "c": 10.009, "beta": 125.16}, "sites": [["Sr", "4e", 0.2412, 0.0332, 0.7487], ["Mg", "2a", 0, 0, 0], ["U", "2d", 0.5, 0, 0.5], ["O", "4e", 0.1779, 0.2122, 0.462], ["O", "4e", 0.2468, 0.7167, 0.4592], ["O", "4e", 0.3268, 0.0186, 0.2518]], "relaxed_in": "r²SCAN", "starting_structure": "a calculated one from the Materials Project"}, "ground_state": {"method": "r²SCAN", "program": "our DFT code", "energy_above_hull_meV_per_atom": 9, "magnetic_order": "none"}, "notes_on_the_results": {"notes": ["Those differ slightly, which adds to the error of any difference between the runs, and can by itself fail a check.", "Aligned by the mean electrostatic potential, HSE06's valence-band top lies 0.78 eV below r²SCAN's, and its conduction-band bottom 0.87 eV above r²SCAN's, whose gap is 2.38 eV with the supercell's settings. These values leave out spin–orbit coupling, which narrows the ground state's gap by 0.29 eV. Unless it is said below, a deep level stays put while those edges move, so its depth changes by that edge's shift.", "The formation energies and levels are from single points in our DFT code with r²SCAN, at the same k-point, on the structures that VASP relaxed: the perfect cell's and the defect's at charges of +1, 0 and −1, and also as the trapped hole distorts it. The elements' energies are our DFT code's too, as the chemical potentials are. The structures, the spins, the orbitals that decide which states count and the relaxation that follows a capture are VASP's. So are r²SCAN's own gap and band edges above, and the energy by which the perfect crystal traps a carrier, which therefore compares only roughly with the energies here.", "The level (+1/0) isn't settled, since if the localised hole comes out too deep, it comes out too near the valence band. At the level (0/−1) the hole is localised on a single O (one with 1 Mg, 1 Nb and 4 Sr neighbours). Its energy is taken from the orbital that it empties, in the distorted cell with that orbital filled, since r²SCAN would spread it out, and moves with the valence-band top from r²SCAN to HSE06.", "At a charge of −1, it has 6 O at 2.02 Å, where U had 6 O at 2.08 Å. At a charge of +1, it has 6 O at 1.89 to 2.28 Å, where U had 6 O at 2.08 Å, and lies 0.3 Å off the site, and one O atom has moved 1.3 Å off its site, and two O have formed a bond of 1.51 Å. At a charge of 0 the defect has the localised hole. 70% of its orbital is on one O, with 7% on another O nearby. The first O's bond to Nb, of 2.02 Å, lengthens by 0.21 Å, its bond to Mg, of 2.11 Å, lengthens by 0.02 Å, and its 4 bonds to Sr, of 2.53 to 3.25 Å, change by between −0.01 and +0.08 Å.", "These energies put the crystal 9 meV per atom above its competing phases of other formulas, which is within the functional's error, so it is taken as level with them, which narrows the chemical potentials' range or fixes them.", "At a charge of 0 the defect can capture an electron from the conduction-band bottom, which frees 3.00 eV. The atoms then move, by 2.7 amu^½ Å in mass-weighted distance, and give 1.09 eV to phonons, so the emission peaks at 1.91 eV. Of that relaxation, 0.36 eV is the correction for the cell's size, mostly for the ions' polarisation beyond it. The motion and its forces are only those within the cell. By the forces that set off that motion, the phonons' mean energy is 50 meV, and so the Huang–Rhys factor is 22. That makes the band 0.55 eV wide at half its height in the cold, and 0.64 eV at 300 K. The two states' parabolas cross 0.84 eV up, which is the classical barrier to capture without light. Any error in HSE06's gap passes into these energies. Stiff modes rule the phonons' mean energy, so the Huang–Rhys factor is a lower bound. This isn't the light of a transition within Nb's own d or f shells, which wasn't calculated. The electron is taken from its band's edge, though by this method it first traps itself in this crystal, by 0.83 eV, which would lower the zero-phonon line by as much. In our tests in GaN, this method's emission peaks were 0.15 to 0.9 eV too low.", "Where Nb has a partly filled d or f shell, its levels are less sure, since r²SCAN misplaces such a shell. Much of the conduction-band bottom lies on U, whose 5f levels r²SCAN misplaces, so the defect's levels are less sure than usual.", "By this method a hole also traps itself in the perfect crystal, by 0.44 eV, so no more than the rest of its depth binds it to the defect.", "O₂ is taken as no richer than at 1000 K and 1 bar, and all else is at 0 K. With the Fermi level less than 1.62 eV below the conduction-band bottom its energy is below zero, so it would form until it had pushed the Fermi level back.", "The charge 0 is stable by only 0.11 eV, which is within this method's error, so it may not be stable at all. This Nb has no valence electron left to give once the defect's charge is −1, so at +1 the further holes are on the host's atoms. Only the nearest neighbours are listed, so longer bonds may be left out. HSE06 often makes so wide a gap too narrow, by a few tenths of an eV or, in the widest, by over 2 eV, so levels may lie further from one edge or both than is given, and one just inside the true gap may be missed. The edges' error also passes into the formation energies of charged states, and of those with a shallow or localised carrier.", "With two or more holes, this defect may have a lower structure than the search found, since two O atoms can then bond, and not every pair was tried. So the values that this is likeliest to change aren't given, and the others are for the structures that were found."]}, "run_times": {"this_property": ["Our DFT code, r²SCAN single point, 6 runs: from 13 s (20 atoms, 36 k-points) to 8.3 min (80 atoms, 1 k-point, spin-polarised) on 4 vCPUs, summing to 17 min.", "Our DFT code, HSE06 single point with band energies (20 atoms, 36 k-points, bands at 5 k-points): 2.4 min on 16 vCPUs (AMD EPYC).", "Our DFT code, r²SCAN single point with band energies (20 atoms, 64 k-points, bands at 4 k-points): 20 s on 4 vCPUs (Intel Xeon 6975P-C).", "Our DFT code, r²SCAN DFPT Γ-point phonons, permittivity and Born charges with their ground state (20 atoms, 60 k-points, 96-point k-mesh for the field's response in a reduced basis): 82 min on 4 vCPUs (Intel Xeon Platinum 8259CL).", "pydefect, finite-size charge corrections, 16 runs: 1 to 3 s each on 4 vCPUs, summing to 33 s.", "Our DFT code, r²SCAN single point with band energies (20 atoms, 64 k-points, bands at 14 k-points): 60 s on 4 vCPUs (Intel Xeon).", "Its runs, timed or not, include those on the perfect crystal, and any on an element, but not those behind its hull of competing phases."]}}